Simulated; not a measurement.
{"formula": "BaEuI2F2", "space_group": "P4mm", "property": "magnetic ordering temperature, exchange couplings and magnons", "method": {"name": "r²SCAN+U (U = 5.4 eV on Eu) linear response, with a classical Monte Carlo", "program": "The DFT code and UppASD 6.0.2", "known_error": "It gave 0.5 to 2.9 times the measured one, and came within a quarter for none."}, "notes": ["These values belong to the calculated collinear order, which may well not be the real one, and another order would have others.", "The spins are turned slightly, with all the electrons free to relax, and the energy is mapped on E = −Σ J e·e over pairs of unit vectors, so a positive J favours parallel spins.", "The model leaves out anisotropy, which can hold a collinear order against a small gain.", "The Curie–Weiss temperature is much rougher than an ordering temperature, and can have the wrong sign where couplings compete.", "A coupling's neighbours are the number of such pairs that an atom of its first site has, on average.", "With the same couplings, quantum spins S would have mean-field and Curie–Weiss temperatures (S + 1)/S times as large as these classical ones.", "The model leaves out the spins' dipolar energy, which matters where they order at a few kelvin.", "With a U the couplings and magnons may still be too strong. Classical spins order too low, which can hide that in the temperature.", "The values leave out spin–orbit coupling.", "The remaining notes are on the crystal's structure and ground state.", "r²SCAN can make the volume of a compound of divalent Eu 5% too small.", "r²SCAN puts europium's filled 4f states too high, so the real gap may be much wider than r²SCAN's.", "With spin–orbit coupling a gap in r²SCAN+rVV10 is usually too narrow, so it needn't be nearer the real one than the gap without.", "r²SCAN+rVV10 can choose the wrong magnetic order, or give one to a crystal that really has none."], "caution": "Some of these results are doubtful; see the notes after them.", "structure": {"cell": {"a": 4.444, "c": 8.152}, "sites": [["Ba", "1a", 0, 0, 0], ["Eu", "1b", 0.5, 0.5, 0.33], ["I", "1a", 0, 0, 0.5032], ["I", "1b", 0.5, 0.5, 0.8128], ["F", "2c", 0.5, 0, 0.1759]], "relaxed_in": "r²SCAN+rVV10", "starting_structure": "a calculated one from the Open Quantum Materials Database"}, "values": {"curie_temperature_K": null, "mean_field_temperature_K": null, "curie_weiss_temperature_K": -1.4, "model_keeps_the_order": false, "magnon_bandwidth_meV": null, "mean_spins_with_what_they_induce_μB": {"Eu": 7.0}, "chief_couplings": [{"pair": "Eu–Eu", "distance_Å": 4.44, "neighbours": 4, "J_meV": -0.02}, {"pair": "Eu–Eu", "distance_Å": 6.29, "neighbours": 4, "J_meV": -0.08}, {"pair": "Eu–Eu", "distance_Å": 8.15, "neighbours": 2, "J_meV": 0.02}]}, "ground_state": {"method": "r²SCAN+rVV10", "program": "dft", "energy_above_hull_meV_per_atom": 23, "magnetic_order": "ferromagnetic", "kind_of_order_is_decided_in_this_method": false}, "notes_on_the_results": {"notes": ["Europium's couplings are weak, so they can be sensitive to the PAW data, to the U, and to the orbitals on which that acts, which here are orthogonalised pseudo-atomic ones.", "In this calculation it is an insulator.", "All of one atom's couplings add up to: Eu −0.36 meV. The model fades them out between 7 and 14 Å, and each sum is of the faded ones, though the chief couplings are given whole.", "Cooled in UppASD, the model ends in a spiral or canted state, 0.35 meV per spin below this order. In that state the Eu–Eu pairs at 4.44 Å that are parallel in this order have a mean cosine of 0.00, and the Eu–Eu pairs at 6.29 Å that are parallel in this order have a mean cosine of −1.00.", "In a classical Monte Carlo (UppASD) the cooled state orders at 0.85 K, against 1.3 K in mean field. Since that state isn't the collinear order that was calculated, neither of its temperatures is given as a value. Couplings from small turns may not hold so far from the calculated order, so they suggest only that turning some spins would lower it.", "The response is on a k-mesh of 128 points, with a smearing of 0.05 eV.", "The remaining notes are on the crystal's structure and ground state.", "The crystal's strongest bonds, judged by their lengths, formed layers before its relaxation, and now form a three-dimensional network.", "The magnetic order is undecided, since the lowest states are too close to rank with confidence.", "The gap depends on the order: in r²SCAN+rVV10 and on the same k-points, another state, with opposed spins and no net moment, has a gap that is 0.08 eV wider."]}, "run_times": {"this_property": ["r²SCAN+U single point (6 atoms, 100 k-points, spin-polarised, light settings): 18 s on 4 vCPUs (Intel Xeon).", "r²SCAN+U single point with exchange couplings (6 atoms, 128 k-points, spin-polarised): 4.8 min on 4 vCPUs (Intel Xeon).", "UppASD, classical Heisenberg Monte Carlo temperature scan with the model's ground state (1 spin and 35 couplings per cell, supercells of some thousands of spins): 91 s on 2 vCPUs (AMD EPYC).", "Together these used 23 vCPU-minutes."]}}